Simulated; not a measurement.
{"formula": "MgThNpO6", "space_group": "P-31c", "property": "Bader charges", "method": {"name": "r²SCAN+U (U = 1 eV on Np), with Bader's analysis of the density", "program": "our DFT code", "known_error": "In our tests on over 100 crystals, our DFT code's and VASP's mean charges of an element differed by 0.01 e in the median, and by about 0.3 e at most, in perchlorates, where our DFT code's match a calculation with all the electrons."}, "notes": ["A Bader charge is not an oxidation state: in a salt it's usually smaller, and in an alloy it also counts how the atoms share the space.", "Our own script averages the atoms' charges, and gives any maximum of the density on a bond between two like atoms of a non-metal or metalloid to those atoms.", "The values leave out spin–orbit coupling.", "The remaining notes are on the crystal's structure and ground state.", "The ground state's moments on neptunium are the spins alone, without the orbital moments that spin–orbit coupling brings. The real moments on neptunium, and their order, may be quite different, or they may vanish.", "With spin–orbit coupling a gap in r²SCAN+U is usually too narrow, so it needn't be nearer the real one than the gap without.", "r²SCAN+U can choose the wrong magnetic order, or give one to a crystal that really has none."], "caution": "The crystal's structure or ground state is in some doubt; see the notes after the results.", "values": {"mean_charges_e": {"Mg": 1.76, "Th": 2.86, "Np": 2.82, "O": -1.24}, "mean_basin_volumes_Å3": {"Mg": 4.7, "Th": 18.5, "Np": 13.8, "O": 14.9}}, "structure": {"cell": {"a": 5.382, "c": 10.079}, "sites": [["Mg", "2c", "1/3", "2/3", 0.25], ["Th", "2b", 0, 0, 0], ["Np", "2d", "2/3", "1/3", 0.25], ["O", "12i", 0.0052, 0.3532, 0.638]], "relaxed_in": "r²SCAN+U (U = 1 eV on Np)", "starting_structure": "a calculated one from the Alexandria database"}, "ground_state": {"method": "r²SCAN+U", "program": "our DFT code", "energy_above_hull_meV_per_atom": 67, "magnetic_order": "antiferromagnetic", "kind_of_order_is_decided_in_this_method": false}, "notes_on_the_results": {"notes": ["The remaining notes are on the crystal's structure and ground state.", "The magnetic order is undecided, since the lowest states are too close to rank with confidence."]}, "run_times": {"this_property": ["Our DFT code, r²SCAN+U single point with Bader charges (18 atoms, 196 k-points, spin-polarised): 17 s on 16 vCPUs (AMD EPYC)."]}}